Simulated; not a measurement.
{"formula": "Gd3Sn7", "space_group": "Cmmm", "property": "orbital make-up of the electronic states", "method": {"name": "r²SCAN, with Löwdin's projections of the states", "program": "our DFT code", "known_error": "In our tests on 61 crystals, our DFT code and VASP agreed within 0.05 eV on a centre and 1 point on a share nine times in ten, but another choice of orbitals often changes a share by 10 to 60% of itself, and typically moves a centre by 0.1 eV, or by 0.3 for an early metal's d and 0.7 for a metal's p."}, "notes": ["Our DFT code projects the states on free atoms' orbitals, made orthogonal by Löwdin's method, and our own script averages over energy, so counts and shares are approximate.", "A shell's centre is the mean energy of the middle 80% of its filled states, over all its element's atoms, and its marks are the means around their 10% and 90% points. Its count includes its share of the bonds, so a formally empty shell has one too.", "r²SCAN puts Gd's filled 4f states about 3 eV too high, and its empty ones too low.", "Energies are from the Fermi level, and states are counted down to −12 eV, or −17 for Gd 5d, Sn 5s and Sn 5p. A shell may have gaps between its marks, so its centre is a mean and needn't be a level. Weight in a distant band can pull a mark far out, and the centre too.", "Densities of states are of both spins, and are converged to about 5%, except beside narrow peaks and in dips. Those at the Fermi level are averaged over about 0.1 eV, so beside a steep edge they take in its tail.", "The rest of the states lies in shells that aren't named, such as most elements' outer s, or in no orbital, as between the atoms. Most metals' empty p shells aren't projected on, so their neighbours' counts and shares take in part of that weight.", "The d shell of Gd is wide enough to take in part of the neighbours' states, so its weight in the filled states and at the Fermi level can be too high.", "These states are calculated without spin–orbit coupling, which would split Gd 4f and Sn 5p.", "The remaining notes are on the crystal's structure and ground state.", "r²SCAN can choose the wrong magnetic order in a metal."], "values": {"filled_shells": {"Gd 5d": {"electrons_per_atom": 2.4, "centre_eV": -2.37, "lower_mark_eV": -7.3, "upper_mark_eV": -0.5}, "Gd 4f": {"electrons_per_atom": 7.0, "centre_eV": -5.58, "lower_mark_eV": -5.7, "upper_mark_eV": -5.5}, "Sn 5s": {"electrons_per_atom": 1.4, "centre_eV": -7.18, "lower_mark_eV": -9.7, "upper_mark_eV": -2.9}, "Sn 5p": {"electrons_per_atom": 2.5, "centre_eV": -2.78, "lower_mark_eV": -7.3, "upper_mark_eV": -0.8}}, "states_at_the_fermi_level_per_eV_per_atom": 0.4, "mean_states_per_eV_per_atom_in_ranges_from_the_fermi_level": {"−1.5 to 0 eV": 0.54, "−0.3 to 0 eV": 0.41, "0 to 0.3 eV": 0.35, "0 to 1.5 eV": 1.0}, "shares_at_the_fermi_level_percent": {"Sn 5p": 49, "Gd 5d": 34, "Sn 5s": 9, "Gd 4f": 4, "the rest": 3}, "states_at_the_fermi_level_per_eV_per_atom_of_its_element": {"Gd 5d": 0.45, "Gd 4f": 0.057, "Sn 5s": 0.052, "Sn 5p": 0.28}}, "structure": {"cell": {"a": 4.4, "b": 26.92, "c": 4.454}, "sites": [["Gd", "2a", 0, 0, 0], ["Gd", "4j", 0, 0.3128, 0.5], ["Sn", "2c", 0.5, 0, 0.5], ["Sn", "4i", 0, 0.2133, 0], ["Sn", "4i", 0, 0.4039, 0], ["Sn", "4j", 0, 0.0948, 0.5]], "relaxed_in": "r²SCAN", "starting_structure": "a measured one from the Crystallography Open Database"}, "ground_state": {"method": "r²SCAN", "program": "our DFT code", "energy_above_hull_meV_per_atom": 7, "magnetic_order": "antiferromagnetic"}, "notes_on_the_results": {"notes": ["Within 1.5 eV of the Fermi level the density of states, per eV and atom and averaged over about 0.1 eV, is highest (5.85) at the upper end of that range. Within 1.5 eV of the Fermi level it is lowest (0.35) at +0.05 eV."]}, "run_times": {"this_property": ["Our DFT code, r²SCAN single point with density of states (20 atoms, 96 k-points, 600-point k-mesh for the density of states, spin-polarised): 10 min on 16 vCPUs (AMD EPYC)."]}}